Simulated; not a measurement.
{"formula": "Cs2VOF5", "space_group": "I4mm", "property": "Bader charges", "method": {"name": "r²SCAN, with Bader's analysis of the density", "program": "our DFT code", "known_error": "In our tests on over 100 crystals, our DFT code's and VASP's mean charges of an element differed by 0.01 e in the median, and by about 0.3 e at most, in perchlorates, where our DFT code's match a calculation with all the electrons."}, "notes": ["Sites are numbered by element in the order of the structure's list, and are given only where an element's atoms differ by 0.05 e or more.", "A Bader charge is not an oxidation state: in a salt it's usually smaller, and in an alloy it also counts how the atoms share the space.", "Our own script averages the atoms' charges, and gives any maximum of the density on a bond between two like atoms of a non-metal or metalloid to those atoms.", "The remaining notes are on the crystal's structure and ground state.", "In a chromate or an alkali metal's vanadate, the gap in r²SCAN can be too wide, as four were by 15 to 23% in our tests."], "structure": {"cell": {"a": 6.277, "c": 9.212}, "sites": [["Cs", "4b", 0, 0.5, 0], ["V", "2a", 0, 0, 0.2395], ["O", "2a", 0, 0, 0.0644], ["F", "2a", 0, 0, 0.4539], ["F", "8c", 0.2062, 0.2062, 0.2588]], "relaxed_in": "r²SCAN", "starting_structure": "a calculated one from the Alexandria database"}, "values": {"mean_charges_e": {"Cs": 0.94, "V": 2.49, "O": -0.83, "F": -0.71}, "charges_of_unlike_sites_e": {"F1": -0.78, "F2": -0.69}, "mean_basin_volumes_Å3": {"Cs": 35.0, "V": 6.0, "O": 16.5, "F": 15.9}}, "ground_state": {"method": "r²SCAN", "program": "our DFT code", "energy_above_hull_meV_per_atom": 0, "magnetic_order": "none"}, "notes_on_the_results": {"notes": ["The basins leave out 5% of the cell, where the density is under 0.001 electrons per bohr³."]}, "run_times": {"this_property": ["Our DFT code, r²SCAN single point with Bader charges (9 atoms, 200 k-points): 11 s on 4 vCPUs (Intel Xeon)."]}}